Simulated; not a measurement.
{"film": "amorphous In–Ga–Zn oxide (In:Ga:Zn = 10:1:1)", "defect": "one F in place of an O", "series": "F atoms in place of O in amorphous In–Ga–Zn oxide (In:Ga:Zn = 10:1:1), from site to site", "method": "Plane-wave PAW DFT in our DFT code, at the one k-point (¼, ¼, ¼) and at the film's own fixed lattice. r²SCAN found the structures, with the middle of a smooth cutoff at 330 eV in the searches and then at 540 eV. HSE06, DD-PBE0 and HISS are single points at those structures, at 510 eV. DD-PBE0 has 1/ε∞ = 0.25 of exact exchange, by the film's calculated ε∞, and HISS is a double range-separated hybrid. An even number of electrons was relaxed without spin, and then tested for a lower magnetic state in r²SCAN, but not in the hybrids. \"HSE06, relaxed\" is no single point, but has each structure converged again in HSE06. At each charge DFT relaxed starting structures about the site. Where a first round of those gave a form of the wanted sort, with an even number of electrons, a learned potential proposed more. The lowest form of that sort was taken, which needn't be the lowest in the cell. Where hops were searched, it then settled, step by step, into any lower minimum that it reaches with its charge kept, either over less than 0.2 eV or, if that minimum is no hop away, by a way no higher than its lowest hop. The film wasn't annealed about it. At +1 it's the ion F⁻ at the chosen O's site, or within 2.5 Å of it. At −1, r²SCAN searched for a form that traps two further electrons on metals, of which one lies within 4.2 Å of that site or of the ion. Where there is none, or the level (+1/−1) lies over the conduction edge, it's a shallow donor as far as this search shows, and any such trap is at most metastable. Its starts had the ion at or beside its site, so that form and level are for an ion that has had no time to diffuse away. Parting into a neutral vacancy and a distant ion is often lower, and is estimated apart, where both were calculated. That adds the vacancy's formation energy to that of the added ion that is its cell's lowest in r²SCAN, with no interaction or barrier. Charge 0 wasn't searched, since all three traps of one electron that we tested gave it to the band in a larger cell. A formation energy has the Fermi level at the same method's conduction edge, counts F from ½F₂ and O from ½O₂ at rest, and has Kumagai and Oba's correction for a charge's images. A level (q/q′) is the Fermi level at which those charges' lowest forms tie. Unless they say otherwise, levels are counted from the same method's conduction edge in the perfect cell, with its atoms at rest, so a positive one is in the band. The valence edge is that cell's highest filled level, and a level under it means that the holes would rather be in the band. Two charges' forms may lie at different places, and what is calculated from both then includes the energy of that move. The edges are from a 2×2×2 mesh through Γ. Electrons that spread over more than a quarter of the atoms are the band's, and give no value. Atoms' charges and spins, lengths and harmonic wavenumbers are r²SCAN's, the last with all but the defect's own atoms held. A free energy adds the ideal gases, those atoms' modes and an O₂'s spin states, less the chosen O's three modes for each O of the film that those atoms include or replace, and no other change in the film's vibrations or edges. To see whether the glass itself had relaxed, each of r²SCAN's forms was undone and relaxed, which can miss a gain. A form one hop away wasn't, and may include one. It's the end of a hop that was recorded, and others may end lower. In, Ga and Zn count as bonded to O, F or N within 2.65, 2.35 and 2.5 Å, and to Cl within 0.35 more. Two anions are bonded within 2.1 Å, or 2.3 with Cl. A metal's count of O leaves out an added O₂. Its bond to O is broken or made if it passes that length by 0.15 Å on both sides. Coordinates are in Å from the middle of the defect's anions, or from the O that has most of a lone hole, as are a form's distances to the chosen site and to other forms. The film's change leaves out any atom that is added or taken out, with its bonds.", "film's_making": "The film is modelled by 7 cubic, periodic and stoichiometric cells of 177 atoms, with no surface and no hydrogen of their own. A learned potential cooled each from a melt, at 30 K/ps from 1,900 to 700 K, at no pressure. Most compositions were cooled more slowly, but those like this one then tend to crystallise. 1 more of this film's cells was dropped for beginning to crystallise. r²SCAN relaxed the cells to zero pressure, though a cube keeps a shear stress of about 1 GPa, and aged them: it put a vacancy (neutral, and +2) or a proton at each O, or a hydride beside each metal atom, relaxed, undid that and relaxed again, and kept any form that was over 0.04 eV lower with no O–O or metal–metal bond. A wider search can still find lower ones. A sputtered or ALD film isn't made so, and its structure may differ.", "known_errors": "At 30 sites of ten such defects in three compositions, r²SCAN's search was repeated with up to twice the starts and other random shakes. Of their 55 forms, 51 kept their energy within 0.05 eV. The other four differed by 0.3 to 0.5 eV (20 to 35% of r²SCAN's mean gap), two each way, so a search can miss a lower form. The two that fell were among the five traps beside F or Cl, so the level (+1/−1) may well be too high, there by 0.15 eV. In cells four times as large, relaxed again in r²SCAN at the lower cutoff and with no new search, 55 formation energies moved by 0.13 eV, and 39 levels by 0.12 (root mean squares; both about 9% of that gap). Those of charged added O, of two holes and of two trapped electrons moved by up to 0.5. At the same structures, 16 r²SCAN levels differed in VASP by 0.04 eV, and 47 formation energies by 0.08 (root mean squares; 3 and 6% of that gap). From each method's conduction edge, 27 two-electron levels of added O, and of N, F or Cl in an O's place, lay on average 0.60 eV higher in r²SCAN than in the RPA with G₀W₀'s edge, and 0.42 higher in HSE06 (20 and 14% of G₀W₀'s gap). DD-PBE0's and HISS's differed from the RPA's by 2 and 4% of it (root mean squares).", "lab_check": "No energy or level of this defect in an amorphous film was compared with a measurement, so those and their trends with composition are unchecked. In crystals, the enthalpies of making ZnF₂ and GaF₃ from their metals' oxides and F₂, with O₂ given off, were compared with measured ones, at 298 K and with r²SCAN's harmonic modes. HSE06's were 2.5% off (0.05 eV for each F; a root mean square), within our bar of 0.2 eV, r²SCAN's and DD-PBE0's 3%, and HISS's 6%. In crystalline In₂O₃ and ZnO, r²SCAN's search found no form that traps further electrons. That agrees with measured films of In₂O₃ and (Mg,Zn)O, in which F is a shallow donor, though most of their F gives no carrier. HSE06's gap of amorphous InGaZnO₄ is 21% under measured ones, and DD-PBE0's and HISS's are 8 to 9% over.", "cell": {"atoms": "In60 Ga6 Zn6 O105", "side_Å": 13.24, "film's_density_g/cm³": 6.57}, "site": "cell 3, site 150 (In3Zn), an O that was chosen at random, apart from its cell's others", "that_O_in_the_perfect_film": {"its_metals_(and_how_many_O_each_has)": "In at 2.08 Å (4 O), Zn at 2.09 Å (5 O), In at 2.11 Å (5 O), In at 2.52 Å (6 O)", "Bader_charge_e": -1.27, "electron's_potential_energy_over_the_mean_at_O_eV": -0.1, "atoms_within_3.5_Å_of_it_xyz": "O 0.00 0.00 0.00; In 0.39 -1.67 1.17; Zn 0.01 -0.51 -2.02; In -2.03 0.56 -0.09; In 0.81 2.38 0.15; O -1.31 2.36 0.86; O -2.04 -0.95 -1.77; O 2.29 -0.10 -1.75; O 0.28 2.26 -1.86; O 1.31 -0.92 2.84; O 1.54 -2.94 0.08; O 1.75 2.11 1.94; O 0.61 -2.38 -2.40"}, "cell's_gap_eV": {"r²SCAN": 0.88, "HSE06": 1.93, "DD-PBE0": 2.62, "HISS": 2.84, "HSE06, relaxed": 2.02}, "calculated_static_permittivity_in_the_correction": 14.6, "charges": [{"charge": "+1", "starting_structures": "26", "it_is": "a fluoride ion", "its_anions": [{"atom": "F", "its_metals_(and_how_many_O_each_has)": "In at 2.17 Å (4 O), In at 2.18 Å (4 O)", "Bader_charge_e": -0.8}], "from_the_chosen_site_Å": 0.37, "film's_change": {"furthest_move": "In by 0.40 Å", "bonds_broken": "1 Zn–O", "bonds_made": "1 In–O"}, "atoms_within_3.5_Å_xyz": "F 0.00 0.00 0.00; In 0.50 -1.80 1.10; In -2.00 0.77 -0.41; Zn 0.01 -0.36 -2.55; O -1.20 2.52 0.49; O -1.89 -0.69 -2.04; In 0.95 2.74 -0.14; O 2.22 0.08 -2.01; O 1.45 -0.70 2.53; O 0.32 2.38 -2.09; O 1.65 -2.74 -0.31; In 0.76 1.18 2.97; O -1.33 -2.43 1.78; O 1.83 2.30 1.62; O -3.18 -0.05 1.15; O -1.21 0.63 3.19", "its_own_atoms'_wavenumbers_cm⁻¹": [378, 230, 158], "formation_energy_eV": {"r²SCAN": -1.76, "HSE06": -1.62, "DD-PBE0": -1.32, "HISS": -1.3, "HSE06, relaxed": -1.56}, "of_which_the_images'_correction_in_r²SCAN_eV": 0.07, "to_add_for_a_free_energy_eV": {"against": "1 bar of F₂ and 0.2 bar of O₂", "100 °C": -0.07, "400 °C": -0.14}}, {"charge": "−1", "starting_structures": "42, of which 31 shared their charge with a band, or had no bond to hold it", "it_is": "a fluoride ion, with two electrons trapped near it", "its_anions": [{"atom": "F", "its_metals_(and_how_many_O_each_has)": "In at 2.31 Å (5 O), In at 2.32 Å (5 O), In at 2.34 Å (3 O)", "Bader_charge_e": -0.82}], "trapped_electrons": {"of_the_highest_filled_level": "In with 3 O has 19% (and gains 0.49 e), In with 4 O has 15% (and gains 0.48 e)", "closest_of_those_metals": "In–In at 2.90 Å, against 3.53 in the perfect film"}, "from_the_chosen_site_Å": 1.81, "film's_change": {"furthest_move": "O by 0.53 Å", "move_over_0.5_Å": "1 O"}, "atoms_within_3.5_Å_xyz": "F 0.00 0.00 0.00; In 2.08 -0.04 -1.00; In -0.60 2.18 -0.51; In -1.43 -1.84 0.26; O 0.16 2.19 1.42; O 0.59 -0.51 -2.56; In -0.95 0.68 2.42; O -0.74 -1.37 2.24; O 1.40 1.97 -1.45; O 2.75 -0.20 0.98; O -1.27 1.81 -2.47; O -0.21 -3.28 -0.58; O -2.75 1.89 0.12; In 2.15 1.50 2.07; In -3.37 0.00 -0.86", "its_own_atoms'_wavenumbers_cm⁻¹": [298, 254, 197], "trapped_electrons'_Kohn–Sham_level_from_the_conduction_edge_eV": {"r²SCAN": -0.1, "HSE06": -0.59, "DD-PBE0": -1.23, "HISS": -1.07, "HSE06, relaxed": -0.71}, "formation_energy_eV": {"r²SCAN": 0.45, "HSE06": 0.45, "DD-PBE0": 0.16, "HISS": 0.37, "HSE06, relaxed": 0.4}, "of_which_the_images'_correction_in_r²SCAN_eV": 0.05, "to_add_for_a_free_energy_eV": {"against": "1 bar of F₂ and 0.2 bar of O₂", "100 °C": -0.07}}], "between_the_charges'_forms_in_r²SCAN_Å": {"+1 and −1": 1.8}, "levels_from_the_conduction_edge_eV": {"(+1/−1)": {"r²SCAN": 1.1, "HSE06": 1.03, "DD-PBE0": 0.74, "HISS": 0.84, "HSE06, relaxed": 0.98}}, "stablest_of_these_charges_at_the_conduction_edge,_before_any_hop": {"r²SCAN": "+1", "HSE06": "+1", "DD-PBE0": "+1", "HISS": "+1", "HSE06, relaxed": "+1"}, "those_methods_agree_on_it": true, "notes": ["At charge −1 the ion lies 1.8 Å from its site, so that form may be better seen as an added ion near a neutral vacancy.", "At charge −1, in r²SCAN, the highest filled level lies over the conduction edge or within 0.3 eV of it, so in a larger cell the band may take its electrons.", "In r²SCAN, HSE06, DD-PBE0, HISS and relaxed HSE06 it's a shallow donor here, unless the ion can leave its site behind, and this form at −1 is at most metastable."], "note_on_the_runs": "A run of rough relaxations has up to four, with the time of all and the steps of the longest.", "run_times": ["rough r²SCAN relaxations of a search, in our DFT code, 23 runs (177 atoms): 188 to 3,189 s each on 4 vCPUs (AMD EPYC, Intel Xeon).", "relaxations with a learned potential, and not DFT (177 atoms): 7 s on one shared H100.", "r²SCAN relaxation and single point, in our DFT code, 3 runs (177 atoms): 227 to 300 s each on 8 vCPUs (AMD EPYC).", "single points in HSE06, DD-PBE0, HISS, with the search for lower states, in our DFT code, 2 runs (177 atoms): 45 to 46 s each on one H100.", "HSE06 relaxation and single point, in our DFT code, 2 runs (177 atoms): 28 to 32 s each on one H100.", "r²SCAN force constants by finite differences, in our DFT code, 3 runs (177 atoms): 243 to 908 s each on 8 vCPUs (AMD EPYC, Intel Xeon).", "the molecule F₂ in each method, with its modes, in our DFT code (2 atoms): 194 s on 8 vCPUs (AMD EPYC 9755).", "the molecule O₂ in each method, in our DFT code (2 atoms): 82 s on one H200.", "rough r²SCAN relaxations of a search, in our DFT code (177 atoms): 65 s on 8 vCPUs (AMD EPYC).", "single points in HSE06, DD-PBE0, HISS, with the search for lower states, in our DFT code (177 atoms): 40 s on one H200.", "HSE06 relaxation and single point, in our DFT code (177 atoms): 21 s on one H200.", "single points in r²SCAN, HSE06, DD-PBE0, HISS, with the search for lower states, in our DFT code (177 atoms): 129 s on one H200.", "single points in HSE06, with the search for lower states, in our DFT code (177 atoms): 39 s on one H200."]}